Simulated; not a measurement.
{"formula": "Ba2YCu2CoO7", "space_group": "Pmmm", "property": "Bader charges", "method": {"name": "r²SCAN+U (U = 3 eV on Cu and 2.3 eV on Co), with Bader's analysis of the density", "program": "our DFT code", "known_error": "In our tests on over 100 crystals, our DFT code's and VASP's mean charges of an element differed by 0.01 e in the median, and by about 0.3 e at most, in perchlorates, where our DFT code's match a calculation with all the electrons."}, "notes": ["Sites are numbered by element in the order of the structure's list, and are given only where an element's atoms differ by 0.05 e or more.", "A Bader charge is not an oxidation state: in a salt it's usually smaller, and in an alloy it also counts how the atoms share the space.", "Our own script averages the atoms' charges, and gives any maximum of the density on a bond between two like atoms of a non-metal or metalloid to those atoms.", "The remaining notes are on the crystal's structure and ground state.", "In our tests on ten oxides and oxychlorides of divalent Cu, the gap in r²SCAN with a U missed measured ones by 0.4 eV on average, and was from 1.0 too narrow to 0.4 too wide.", "r²SCAN+U can choose the wrong magnetic order, or give one to a crystal that really has none.", "Where Cu is beyond divalent, the gap and the moments can be false: r²SCAN with a U gave both to LaCuO₃, whose films are paramagnetic metals (Wang et al., arXiv:2504.07369, 2025)."], "values": {"mean_charges_e": {"Ba": 1.56, "Y": 2.24, "Cu": 1.1, "Co": 1.33, "O": -1.27}, "charges_of_unlike_sites_e": {"O1": -1.21, "O2": -1.3, "O3": -1.3, "O4": -1.24}, "mean_basin_volumes_Å3": {"Ba": 22.0, "Y": 11.8, "Cu": 9.7, "Co": 12.1, "O": 12.4}}, "structure": {"cell": {"a": 3.852, "b": 3.868, "c": 11.702}, "sites": [["Ba", "2q", 0, 0, 0.3117], ["Y", "1a", 0, 0, 0], ["Cu", "2t", 0.5, 0.5, 0.1388], ["Co", "1h", 0.5, 0.5, 0.5], ["O", "1d", 0.5, 0, 0.5], ["O", "2r", 0, 0.5, 0.1223], ["O", "2s", 0.5, 0, 0.1216], ["O", "2t", 0.5, 0.5, 0.3466]], "relaxed_in": "r²SCAN+U (U = 3 eV on Cu and 2.3 eV on Co)", "starting_structure": "a calculated one from the Materials Project"}, "ground_state": {"method": "r²SCAN+U", "program": "our DFT code", "energy_above_hull_meV_per_atom": 24, "magnetic_order": "antiferromagnetic"}, "run_times": {"this_property": ["Our DFT code, r²SCAN+U single point with Bader charges (26 atoms, 128 k-points, spin-polarised): 63 s on 16 vCPUs (AMD EPYC)."]}}